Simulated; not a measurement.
{"formula": "Ca2ZnAsN", "space_group": "P2_1/m", "property": "infrared spectrum", "method": {"name": "r²SCAN, from the harmonic vibrations at Γ and the Born charges", "program": "dft", "known_error": "In our tests of r²SCAN on 200 measured infrared and Raman lines of 41 crystals, half of the frequencies were within 1.6% and nine in ten within 7%, soft ones worst, but no intensity was compared with a measurement."}, "notes": ["By symmetry, the optical modes are 10Ag + 5Bg, seen in Raman spectra alone; and 4Au + 8Bu, seen in infrared spectra alone.", "Only a few kinds of bond are examined in naming a mode's motion, so it may also stretch others.", "The lines are at their harmonic, transverse frequencies. Stability away from Γ wasn't calculated. Intensities are areas, averaged over directions and for a mole of the formula as it's written. A relative one has the largest as 100, and is null where symmetry forbids the line. Brackets give the direction of the field that is absorbed. Only the main shares of the kinetic energy are given."], "values": {"infrared_active_lines": 12, "strongest_line_cm-1": 606, "its_intensity_km_per_mol": 1314, "total_intensity_km_per_mol": 3745, "highest_polar_longitudinal_frequency_cm-1": 679, "lines": [{"frequency_cm-1": 72, "symmetry": "Ag", "relative_intensity": null, "raman_active": true, "kinetic_energy": "Zn 59%, Ca 23%, As 15%", "motion": "shifts ZnN groups"}, {"frequency_cm-1": 89, "symmetry": "Bg", "relative_intensity": null, "raman_active": true, "kinetic_energy": "Zn 48%, As 44%"}, {"frequency_cm-1": 98, "symmetry": "Ag", "relative_intensity": null, "raman_active": true, "kinetic_energy": "As 81%"}, {"frequency_cm-1": 118, "symmetry": "Bu (⊥ b)", "relative_intensity": 4, "raman_active": false, "kinetic_energy": "As 51%, Zn 41%"}, {"frequency_cm-1": 124, "symmetry": "Ag", "relative_intensity": null, "raman_active": true, "kinetic_energy": "As 53%, Zn 38%"}, {"frequency_cm-1": 140, "symmetry": "Bg", "relative_intensity": null, "raman_active": true, "kinetic_energy": "Ca 90%"}, {"frequency_cm-1": 142, "symmetry": "Au (∥ b)", "relative_intensity": 5, "raman_active": false, "kinetic_energy": "Ca 66%, As 16%, Zn 16%"}, {"frequency_cm-1": 150, "symmetry": "Au (∥ b)", "relative_intensity": 1, "raman_active": false, "kinetic_energy": "Ca 91%"}, {"frequency_cm-1": 152, "symmetry": "Bu (⊥ b)", "relative_intensity": 11, "raman_active": false, "kinetic_energy": "Ca 62%, Zn 20%, As 16%"}, {"frequency_cm-1": 165, "symmetry": "Bu (⊥ b)", "relative_intensity": 19, "raman_active": false, "kinetic_energy": "Ca 61%, As 35%"}, {"frequency_cm-1": 175, "symmetry": "Ag", "relative_intensity": null, "raman_active": true, "kinetic_energy": "Ca 71%, Zn 25%"}, {"frequency_cm-1": 177, "symmetry": "Bg", "relative_intensity": null, "raman_active": true, "kinetic_energy": "Ca 91%"}, {"frequency_cm-1": 178, "symmetry": "Bu (⊥ b)", "relative_intensity": 3, "raman_active": false, "kinetic_energy": "Ca 70%, As 21%"}, {"frequency_cm-1": 181, "symmetry": "Ag", "relative_intensity": null, "raman_active": true, "kinetic_energy": "Ca 88%"}, {"frequency_cm-1": 204, "symmetry": "Ag", "relative_intensity": null, "raman_active": true, "kinetic_energy": "Ca 70%"}, {"frequency_cm-1": 227, "symmetry": "Au (∥ b)", "relative_intensity": 27, "raman_active": false, "kinetic_energy": "Zn 51%, As 47%", "motion": "stretches Zn–As"}, {"frequency_cm-1": 233, "symmetry": "Bg", "relative_intensity": null, "raman_active": true, "kinetic_energy": "Zn 49%, As 43%", "motion": "stretches Zn–As"}, {"frequency_cm-1": 240, "symmetry": "Ag", "relative_intensity": null, "raman_active": true, "kinetic_energy": "Ca 43%, Zn 34%, As 20%"}, {"frequency_cm-1": 253, "symmetry": "Bu (⊥ b)", "relative_intensity": 3, "raman_active": false, "kinetic_energy": "Ca 53%, Zn 37%"}, {"frequency_cm-1": 279, "symmetry": "Au (∥ b)", "relative_intensity": 58, "raman_active": false, "kinetic_energy": "N 89%", "motion": "turns ZnN groups"}, {"frequency_cm-1": 285, "symmetry": "Ag", "relative_intensity": null, "raman_active": true, "kinetic_energy": "Ca 81%, Zn 15%"}, {"frequency_cm-1": 286, "symmetry": "Bu (⊥ b)", "relative_intensity": 5, "raman_active": false, "kinetic_energy": "Ca 58%, Zn 26%"}, {"frequency_cm-1": 289, "symmetry": "Bg", "relative_intensity": null, "raman_active": true, "kinetic_energy": "N 94%", "motion": "turns ZnN groups"}, {"frequency_cm-1": 338, "symmetry": "Bu (⊥ b)", "relative_intensity": 48, "raman_active": false, "kinetic_energy": "N 81%, Ca 17%", "motion": "turns ZnN groups"}, {"frequency_cm-1": 339, "symmetry": "Ag", "relative_intensity": null, "raman_active": true, "kinetic_energy": "N 91%", "motion": "turns ZnN groups"}, {"frequency_cm-1": 606, "symmetry": "Bu (⊥ b)", "relative_intensity": 100, "raman_active": false, "kinetic_energy": "N 91%", "motion": "stretches Zn–N"}, {"frequency_cm-1": 631, "symmetry": "Ag", "relative_intensity": null, "raman_active": true, "kinetic_energy": "N 92%", "motion": "stretches Zn–N"}]}, "structure": {"cell": {"a": 6.676, "b": 3.842, "c": 7.996, "beta": 107.52}, "sites": [["Ca", "2e", 0.1767, 0.25, 0.3725], ["Ca", "2e", 0.191, 0.25, 0.9661], ["Zn", "2e", 0.5339, 0.25, 0.7497], ["As", "2e", 0.6931, 0.25, 0.3034], ["N", "2e", 0.8327, 0.25, 0.8286]], "relaxed_in": "r²SCAN", "starting_structure": "a calculated one from the Alexandria database"}, "ground_state": {"method": "r²SCAN", "program": "dft", "energy_above_hull_meV_per_atom": 0, "magnetic_order": "none"}, "notes_on_the_results": {"notes": ["The Born charges, as means over directions and each element's atoms, are 2.39 for Ca, 1.38 for Zn, −2.75 for As and −3.41 for N. A line's dipole needn't follow from the mean Born charges, since their principal values run from 0.30 to 2.15 for Zn, from −3.43 to −2.24 for As and from −4.15 to −2.85 for N.", "The remaining notes are on the crystal's structure and ground state.", "At its size, the gap in r²SCAN is typically 20 to 40% too narrow, by our tests, and can be under half the real one."]}, "run_times": {"this_property": ["r²SCAN DFPT Γ-point phonons, permittivity and Born charges with their ground state (10 atoms, 120 k-points, 504-point k-mesh for the density and further k-points of its own for the field's response): 3.5 min on 16 vCPUs (AMD EPYC)."]}}